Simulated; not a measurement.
{"formula": "Li3TlCl6", "space_group": "R3", "property": "band gap", "method": {"name": "HSE06, without phonons or spin–orbit coupling, but for the values that name the coupling", "program": "dft", "known_error": "In our tests on 150 semiconductors to which it gave 1 to 4 eV, HSE06 missed the measured gap by 0.3 eV on average, and was up to about 1 eV too narrow in ionic ones."}, "notes": ["HSE06's band edges were sought on its k-mesh, at points where the ground state's bands lie at or near their edges, and where its own levels pointed to a narrower gap. So a place that symmetry doesn't fix is usually taken from those bands, and is only rough.", "The change that spin–orbit coupling makes to the gap is from HSE06 made self-consistent with it.", "Coordinates of k are in the reciprocal axes of the conventional cell."], "structure": {"cell": {"a": 6.445, "c": 17.718}, "sites": [["Li", "3a", 0, 0, 0], ["Li", "3a", 0, 0, 0.2035], ["Li", "3a", 0, 0, 0.4979], ["Tl", "3a", 0, 0, 0.6916], ["Cl", "9b", 0.0031, 0.3129, 0.097], ["Cl", "9b", 0.008, 0.6886, 0.5956]], "relaxed_in": "r²SCAN", "starting_structure": "a calculated one from the Alexandria database"}, "values": {"band_gap_eV": 3.51, "gap_type": "indirect", "valence_top_at": "near k = (0.17, 0.17, 0)", "conduction_bottom_at": "Γ", "least_direct_gap_eV": 3.59, "least_direct_gap_at": "Γ", "band_gap_with_spin_orbit_eV": 3.5, "least_direct_gap_with_spin_orbit_eV": 3.57}, "ground_state": {"method": "r²SCAN", "program": "dft", "energy_above_hull_meV_per_atom": 11, "band_gap_eV": 2.73, "band_gap_with_spin_orbit_eV": 2.72, "magnetic_order": "none"}, "run_times": {"this_property": ["HSE06 single point with band energies, 2 runs (10 atoms): 11 s (16 k-points, bands at 1 k-point) and 22 s (50 k-points, bands at 3 k-points) on 16 vCPUs (AMD EPYC).", "HSE06+SOC single point with band energies (10 atoms, 16 k-points, bands at 1 k-point): 65 s on 16 vCPUs (AMD EPYC).", "Together these used 26 vCPU-minutes."]}}